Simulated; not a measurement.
{"formula": "CuTeSe4", "space_group": "P2/c", "property": "orbital make-up of the electronic states", "method": {"name": "r²SCAN+rVV10, with Löwdin's projections of the states", "program": "our DFT code", "known_error": "In our tests on 61 crystals, our DFT code and VASP agreed within 0.05 eV on a centre and 1 point on a share nine times in ten, but another choice of orbitals often changes a share by 10 to 60% of itself, and typically moves a centre by 0.1 eV, or by 0.3 for an early metal's d and 0.7 for a metal's p."}, "notes": ["Our DFT code projects the states on free atoms' orbitals, made orthogonal by Löwdin's method, and our own script averages over energy, so counts and shares are approximate.", "A shell's centre is the mean energy of the middle 80% of its filled states, over all its element's atoms, and its marks are the means around their 10% and 90% points. Its count includes its share of the bonds, so a formally empty shell has one too.", "Energies are from the Fermi level, and states are counted down to −12 eV, or −17 for Te 5s, Te 5p and Se 4p. A shell may have gaps between its marks, so its centre is a mean and needn't be a level. Weight in a distant band can pull a mark far out, and the centre too.", "Densities of states are of both spins, and are converged to about 5%, except beside narrow peaks and in dips. Those at the Fermi level are averaged over about 0.1 eV, so beside a steep edge they take in its tail.", "The rest of the states lies in shells that aren't named, such as most elements' outer s, or in no orbital, as between the atoms. Most metals' empty p shells aren't projected on, so their neighbours' counts and shares take in part of that weight.", "These states are calculated without spin–orbit coupling, which would split Se 4p and Te 5p."], "structure": {"cell": {"a": 5.216, "b": 7.686, "c": 8.012, "beta": 108.9}, "sites": [["Cu", "2e", 0, 0.2449, 0.25], ["Te", "2f", 0.5, 0.7122, 0.25], ["Se", "4g", 0.1964, 0.4235, 0.0806], ["Se", "4g", 0.2141, 0.0467, 0.4859]], "relaxed_in": "r²SCAN+rVV10", "starting_structure": "a calculated one from the Alexandria database"}, "values": {"filled_shells": {"Cu 3d": {"electrons_per_atom": 9.7, "centre_eV": -2.31, "lower_mark_eV": -3.7, "upper_mark_eV": -1.0}, "Te 5s": {"electrons_per_atom": 2.0, "centre_eV": -11.16, "lower_mark_eV": -13.7, "upper_mark_eV": -5.4}, "Te 5p": {"electrons_per_atom": 3.6, "centre_eV": -3.3, "lower_mark_eV": -7.4, "upper_mark_eV": -0.8}, "Se 4p": {"electrons_per_atom": 4.3, "centre_eV": -3.43, "lower_mark_eV": -6.7, "upper_mark_eV": -0.6}}, "states_at_the_fermi_level_per_eV_per_atom": 0.45, "mean_states_per_eV_per_atom_in_ranges_from_the_fermi_level": {"−1.5 to 0 eV": 0.73, "−0.3 to 0 eV": 0.63, "0 to 0.3 eV": 0.35, "0 to 1.5 eV": 0.27}, "shares_at_the_fermi_level_percent": {"Se 4p": 65, "Te 5p": 16, "Cu 3d": 13, "Te 5s": 2, "the rest": 4}, "states_at_the_fermi_level_per_eV_per_atom_of_its_element": {"Cu 3d": 0.34, "Te 5s": 0.049, "Te 5p": 0.45, "Se 4p": 0.44}}, "ground_state": {"method": "r²SCAN+rVV10", "program": "our DFT code", "energy_above_hull_meV_per_atom": 120, "magnetic_order": "none"}, "notes_on_the_results": {"notes": ["Within 1.5 eV of the Fermi level the density of states, per eV and atom and averaged over about 0.1 eV, is highest (0.88) at −0.50 eV. Within 1.5 eV of the Fermi level it is lowest (0.041) at +0.70 eV."]}, "run_times": {"this_property": ["Our DFT code, r²SCAN+rVV10 single point with density of states (12 atoms, 175 k-points, 1,053-point k-mesh for the density of states): 59 s on 16 vCPUs (AMD EPYC)."]}}